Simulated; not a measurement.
{"series": "Exchange of hydroxide, oxide or water for C₄H₆O₆, to give Nb(V) with 1 × L-tartrate, at a net charge of q", "what_changes": "the net charge q, by protons", "about": "These values are gathered from the members' own records, and the series may have further members that aren't given here. A pair of members is compared in the methods that have both. The methods disagree on it if two put it in opposite orders, each by more than any stated margin, and it's otherwise too close to tell if one is within that margin. Signs are counted likewise. A percentage is null where the mean size is within the margin. Agreement between methods doesn't show that they're right.", "quantities": [{"quantity": "log₁₀ K of exchange, with 12 outer waters", "methods_and_checks": ["Single points in def2-TZVPD and SMD water, with any CCSD(T) in a local approximation (DLPNO) and near its basis limit, on B3LYP-D4's structures and vibrations of the lowest forms that a learned potential proposed, at 25 °C. Any CCSD(T) has ωB97M-V's outer waters. All methods share their arrangements, which scatter by about 6 kJ/mol a solute, so small differences between members may be chance. We found too few measured constants of this sort to check it. As a rough guide, this is the check of our binding constants. Against 553 binding constants that were measured, or follow from measured constants, ωB97M-V's values with 12 outer waters were 2.5 powers of ten off on average (50% of their mean size), with a mean error of +1.8.", "The local approximation can err more for a metal's oxo ions than for other species. On seven such reactions it was within 0.04 eV of canonical CCSD(T) for four, and off by 1.0, 2.2 and 2.3 powers of ten for the rest, the last being for HMnO₄'s pKa with no outer waters, which it puts at −2.0 against the canonical −4.3 (about 50% off)."], "members": [{"member": "q = 0", "note": "[NbO(OH)₃(H₂O)₂] + C₄H₆O₆ ⇌ [Nb(C₄H₄O₆)(OH)₃(H₂O)] + 2 H₂O.", "ωB97M-V": 6.2, "PBE0-D3(BJ)": 7.7, "r²SCAN-D4": 7.0}, {"member": "q = −1", "note": "[NbO(OH)₄(H₂O)]⁻ + C₄H₆O₆ ⇌ [NbO(C₄H₄O₆)(OH)₂]⁻ + 3 H₂O.", "ωB97M-V": 8.8, "PBE0-D3(BJ)": 10.5, "r²SCAN-D4": 8.3, "CCSD(T)": 9.9}]}, {"quantity": "log₁₀ K of exchange, with no outer waters", "methods_and_checks": ["Single points in def2-TZVPD and SMD water, with any CCSD(T) in a local approximation (DLPNO) and near its basis limit, on B3LYP-D4's structures and vibrations of the lowest forms that a learned potential proposed, at 25 °C. Each species' form was chosen by ωB97M-V, allowing for outer waters, and so needn't be its lowest without them, or in another method. We found too few measured constants of this sort to check it. As a rough guide, this is the check of our binding constants. Against 553 binding constants that were measured, or follow from measured constants, ωB97M-V's values with no outer waters were 9.3 powers of ten off on average (185% of their mean size), with a mean error of +9.3.", "The local approximation can err more for a metal's oxo ions than for other species. On seven such reactions it was within 0.04 eV of canonical CCSD(T) for four, and off by 1.0, 2.2 and 2.3 powers of ten for the rest, the last being for HMnO₄'s pKa with no outer waters, which it puts at −2.0 against the canonical −4.3 (about 50% off)."], "members": [{"member": "q = 0", "note": "[NbO(OH)₃(H₂O)₂] + C₄H₆O₆ ⇌ [Nb(C₄H₄O₆)(OH)₃(H₂O)] + 2 H₂O.", "ωB97M-V": 6.5, "PBE0-D3(BJ)": 7.7, "r²SCAN-D4": 8.0, "LC-ωPBE-D3(BJ)": 7.5}, {"member": "q = −1", "note": "[NbO(OH)₄(H₂O)]⁻ + C₄H₆O₆ ⇌ [NbO(C₄H₄O₆)(OH)₂]⁻ + 3 H₂O.", "ωB97M-V": 13.7, "PBE0-D3(BJ)": 14.0, "r²SCAN-D4": 13.0, "LC-ωPBE-D3(BJ)": 15.0, "CCSD(T)": 14.9}]}, {"quantity": "the product's shortest bond from the centre to that ligand, in Å", "methods_and_checks": ["B3LYP-D4 in C-PCM water, with no outer waters. Each species' form was chosen by ωB97M-V, allowing for outer waters, and so needn't be its lowest without them, or in another method."], "members": [{"member": "q = 0", "note": "In [Nb(C₄H₄O₆)(OH)₃(H₂O)].", "B3LYP-D4": 1.944}, {"member": "q = −1", "note": "In [NbO(C₄H₄O₆)(OH)₂]⁻.", "B3LYP-D4": 2.129}]}]}